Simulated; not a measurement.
{"formula": "La4Rh2Cu", "space_group": "Cm", "property": "plasma frequency and Fermi velocity", "method": {"name": "r²SCAN", "program": "The DFT code and BoltzTraP2 26.3.1", "known_error": "In our tests on 28 metals, its plasma frequencies missed the measured ones by 13% in the median and were mostly too high, most of all in the magnets Fe and FeSn, at 1.7 and 2.6 times the measured."}, "notes": ["BoltzTraP2 interpolated the bands from 1077 irreducible k-points. The sums over the Fermi surface are at 300 K, without spin–orbit coupling. The plasma frequency is Drude's, unscreened. All electrons are taken to have one mean free path λ, which isn't calculated. Correlations that make electrons heavier are left out."], "structure": {"cell": {"a": 11.806, "b": 8.996, "c": 7.736, "beta": 110.27}, "sites": [["La", "2a", 0, 0, 0], ["La", "2a", 0.0041, 0, 0.5167], ["La", "2a", 0.4946, 0, 0.9937], ["La", "2a", 0.5077, 0, 0.5209], ["La", "4b", 0.232, 0.238, 0.8774], ["La", "4b", 0.246, 0.2353, 0.3836], ["Rh", "2a", 0.271, 0, 0.6419], ["Rh", "2a", 0.2802, 0, 0.1572], ["Rh", "4b", 0.4631, 0.2535, 0.7365], ["Cu", "2a", 0.7818, 0, 0.1573], ["Cu", "2a", 0.7902, 0, 0.648]], "relaxed_in": "r²SCAN", "starting_structure": "a calculated one from the Alexandria database"}, "values": {"plasma_frequency_eV": 2.45, "rms_fermi_velocity_1e5_m_per_s": 2.93, "resistivity_times_mean_free_path_1e-16_ohm_m2": 26.3, "lowest_plasma_frequency_eV": 2.26, "highest_plasma_frequency_eV": 2.64, "resistivity_times_mean_free_path_along_best_axis_1e-16_ohm_m2": 23.1, "resistivity_times_mean_free_path_along_worst_axis_1e-16_ohm_m2": 29.3}, "ground_state": {"method": "r²SCAN", "program": "dft", "energy_above_hull_meV_per_atom": 47, "magnetic_order": "none"}, "notes_on_the_results": {"notes": ["The plasma frequency is 2.64 eV along b, 2.43 at 8° from the normal to the ab plane and 2.26 at 8° from a, with a root mean square of 2.45. On their own k-mesh, these sums have 0.74 states per eV and atom at the Fermi level.", "The resistivity times λ is 23.1 × 10⁻¹⁶ Ω m² along b, 27.4 at 4° from the normal to the ab plane and 29.3 at 4° from a, with a harmonic mean of 26.3."]}, "run_times": {"this_property": ["r²SCAN single point with band energies, 8 runs (14 atoms, 120 k-points): from 30 s (bands at 59 k-points) to 2.4 min (bands at 538 k-points) on 16 vCPUs (AMD EPYC), summing to 11 min.", "BoltzTraP2, band interpolation and Boltzmann transport, 4 runs (14 atoms, 8 bands): from 2 s (59 irreducible k-points) to 5 s (1,077 irreducible k-points) on 4 vCPUs (Intel Xeon), summing to 12 s.", "Together these used 3.1 vCPU-hours."]}}